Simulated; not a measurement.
{"material": "amorphous SiO₂/largely crystalline HfO₂ with an oxide layer of 50% Li and 50% Mg", "family": "dipole layers between amorphous silica and largely crystalline hafnia", "design": {"dopant": "Li", "codopant": "Mg", "share": 50}, "added_cations_1e14_per_cm2": {"Li": 3.63, "Mg": 3.63}, "method": "Learned potentials made this structure. NEP89 quenched the two films, and PET-MAD relaxed them, and then, with every mass set to 25 u, melted the middle of the stack at 5000 K, held it at 3200 K for 4.5 ps, cooled it to 1400 K in 9 ps and then to 100 K, and relaxed it. r²SCAN at 500 eV (PAW, Γ point, dipole correction) then relaxed it for up to 12 steps, towards 0.12 eV/Å. Atoms tagged 0 stayed where the potentials put them, and those tagged 2 moved as one body. The undoped stacks' and crystalline oxides' values were calculated beforehand in the DFT code, with the same PAW files. A threshold shift is the vacuum step of a blank, which is the same stack with a layer of HfO₂, less this stack's.", "check_against_measurements": "This method missed its check: for six elements, differences between mean shifts were 0.32 V off, where 0.25 was allowed and predicting no change gives 0.44. That supports a large change's direction, and not its size. The other quantities are unchecked. No measured shift was compared for Li.", "limits": "There is no silicon channel, gate metal or fixed charge, and the layer was put at the interface by hand. The potentials have no explicit long-range electrostatics. PET-MAD's energies favour large dipoles more than r²SCAN's do, so it probably exaggerates differences between layers. The slab's free faces can set its gap. The melt's height is fixed by an assumed volume for each oxide, which the added thickness mostly repeats.", "note": "This is one small glass. Its step scatters from glass to glass by 0.6 to 1.2 V, depending on the layer, so only the mean of many is a prediction. A state's shares are as the DFT code divides it among the atoms, and another division would give other shares.", "zero_of_the_shifts": "The blank only adds HfO₂ to HfO₂, which should shift nothing, yet its vacuum step lies 0.26 ± 0.05 V from that of the stack with no layer, for an unknown cause. So the zero of these shifts is unsure by about that much, and those from the blank were mostly more negative than the measured ones.", "threshold_shift_of_all_cells_V": {"mean": -0.678, "standard_error": 0.085, "cells": 128, "mean_from_the_stack_with_no_layer": -0.414}, "r2SCAN": {"vacuum_step_hafnia_less_silica_eV": -0.722, "slab_gap_eV": 4.107, "highest_filled_state_shares": {"O": 0.94, "Si": 0.04, "Hf": 0.0, "Li": 0.01, "Mg": 0.01}, "lowest_empty_state_shares": {"O": 0.39, "Si": 0.0, "Hf": 0.61, "Li": 0.0, "Mg": 0.0}, "threshold_shift_V": -0.285, "largest_force_left_eV_per_angstrom": 0.043, "dopants": {"Li": {"effective_coordination_number": 2.89, "oxygen_bond_angstrom": 1.929, "share_of_its_oxygens_on_Si": 0.54, "share_of_its_oxygens_on_Hf": 0.54}, "Mg": {"effective_coordination_number": 3.93, "oxygen_bond_angstrom": 2.0, "share_of_its_oxygens_on_Si": 0.53, "share_of_its_oxygens_on_Hf": 0.6}}, "Si_O_Si_bridges": 40, "oxygens_on_one_Si": 16, "O_O_bonds": 0}, "structure_from_the_learned_potentials": {"cell_angstrom": [10.5, 10.5, 28.0], "elements": "O Si O Si O O O O O O Si O Si O O O O Si O Si O O O Si O O Si O O O O Si Si Si O O Si O Si O O O O O O O Si Si Si O Si O Si Si O Si O O O O Si O Si Si O O O O O O Si O O Hf O O Hf Hf Hf Hf O Hf O O Hf O Hf Hf Hf Hf O Hf O O O Hf O O Hf Hf O O O O O O O O O O O Hf Hf O O O O O Hf O Hf Hf O Hf Hf O O O Hf O O O O O O O Hf O O O O O O O Li O O O O O Mg Mg Mg Li Mg Li Li O", "tags": "01110011101001001010010001100110000011100011000111010000011110111111101121121222211212222111122112211222212212121121222121121112222112111112121111111111111111", "positions_angstrom": [[3.092, 1.121, 7.717], [0.487, 5.632, 13.867], [5.478, 5.794, 9.668], [5.429, 2.374, 11.348], [2.183, 6.984, 5.926], [3.866, 6.94, 7.967], [0.449, 4.772, 9.864], [10.235, 7.296, 10.616], [1.525, 2.405, 9.433], [9.058, 6.115, 8.635], [3.316, 10.495, 11.206], [5.565, 9.463, 7.559], [1.804, 0.98, 8.683], [1.345, 6.062, 12.575], [3.583, 2.873, 5.903], [0.832, 9.074, 6.565], [8.661, 1.584, 10.302], [8.568, 6.41, 7.125], [2.301, 10.474, 9.871], [7.041, 9.083, 8.121], [3.903, 4.361, 8.2], [1.166, 9.206, 14.653], [1.005, 6.893, 8.238], [4.42, 4.039, 6.686], [9.868, 6.897, 6.236], [6.749, 6.444, 11.766], [7.378, 2.469, 13.843], [9.535, 0.22, 5.557], [8.294, 2.97, 8.186], [0.239, 2.734, 11.652], [4.098, 1.453, 11.327], [8.001, 0.454, 6.089], [0.483, 0.132, 6.291], [3.167, 1.306, 6.112], [6.786, 10.088, 5.351], [8.024, 4.979, 6.502], [2.771, 5.6, 11.817], [0.206, 3.997, 13.957], [10.467, 2.566, 13.227], [7.524, 7.674, 7.367], [7.779, 2.079, 5.911], [0.487, 0.898, 7.738], [7.051, 8.898, 9.695], [9.498, 6.383, 13.74], [7.997, 10.326, 7.618], [5.934, 3.531, 6.893], [3.774, 6.914, 6.322], [7.724, 2.769, 9.766], [1.185, 3.514, 10.572], [4.466, 9.35, 11.199], [7.532, 3.424, 6.834], [3.979, 6.124, 12.652], [3.947, 5.738, 9.073], [5.308, 9.598, 5.962], [4.627, 8.132, 5.611], [0.841, 7.464, 6.714], [4.285, 0.281, 5.545], [6.188, 2.184, 9.902], [6.474, 1.954, 12.553], [2.375, 10.258, 12.503], [1.014, 10.25, 13.414], [4.343, 5.45, 5.858], [10.48, 6.302, 9.424], [6.303, 5.135, 10.919], [7.627, 4.249, 10.46], [4.959, 4.862, 18.312], [2.448, 4.001, 11.479], [2.901, 6.105, 10.235], [10.212, 9.806, 12.533], [1.712, 0.873, 5.48], [3.808, 2.815, 15.767], [8.895, 2.014, 13.29], [3.793, 3.143, 20.642], [6.794, 1.36, 17.048], [4.907, 2.537, 17.089], [8.993, 8.389, 22.596], [1.428, 8.314, 16.468], [10.29, 3.138, 22.225], [2.379, 8.391, 21.124], [5.042, 3.139, 22.226], [6.514, 10.139, 20.834], [6.748, 8.28, 16.784], [7.463, 9.383, 12.415], [9.042, 6.638, 20.639], [9.221, 10.287, 18.452], [8.993, 1.391, 22.596], [10.29, 6.638, 22.224], [10.291, 10.138, 22.225], [7.627, 1.389, 21.121], [1.187, 5.192, 17.218], [2.96, 9.578, 16.741], [3.676, 3.279, 18.56], [7.938, 10.109, 16.903], [9.042, 10.138, 20.639], [3.744, 8.392, 22.6], [8.328, 5.598, 15.308], [9.59, 4.734, 16.599], [3.744, 4.895, 22.6], [2.378, 4.892, 21.125], [3.942, 6.608, 18.535], [8.546, 7.248, 16.613], [0.934, 4.889, 22.647], [3.744, 1.392, 22.599], [8.994, 4.89, 22.597], [1.265, 6.641, 20.836], [1.07, 6.112, 15.287], [9.044, 3.139, 20.638], [6.187, 8.388, 22.644], [7.695, 1.379, 18.946], [6.515, 3.138, 20.836], [10.464, 4.713, 18.818], [5.041, 10.138, 22.226], [3.832, 9.936, 18.521], [5.338, 0.031, 17.388], [6.186, 1.388, 22.647], [2.529, 3.39, 16.77], [1.264, 3.139, 20.837], [1.265, 10.141, 20.836], [7.628, 4.889, 21.121], [5.88, 9.003, 15.201], [2.377, 1.39, 21.125], [9.136, 6.532, 18.509], [8.158, 8.36, 18.949], [7.627, 8.389, 21.121], [6.192, 8.364, 11.377], [2.507, 4.906, 18.975], [2.882, 1.299, 18.885], [3.793, 10.14, 20.641], [5.041, 6.638, 22.225], [6.514, 6.638, 20.834], [3.793, 6.642, 20.64], [7.859, 5.017, 19.016], [6.961, 1.396, 14.988], [0.936, 8.389, 22.648], [0.459, 6.995, 17.796], [3.602, 1.431, 15.058], [9.021, 3.343, 18.403], [7.483, 3.248, 17.033], [0.339, 9.618, 17.547], [0.936, 1.388, 22.649], [2.727, 8.332, 19.076], [6.186, 4.888, 22.647], [5.265, 8.058, 18.167], [10.105, 1.641, 18.113], [9.249, 1.09, 8.636], [0.785, 1.331, 13.878], [2.796, 6.65, 16.943], [5.301, 3.989, 11.56], [7.478, 4.012, 14.265], [6.479, 6.175, 15.888], [4.358, 10.225, 15.516], [8.678, 0.424, 11.884], [9.704, 7.892, 12.291], [7.021, 10.023, 14.194], [5.884, 4.425, 16.626], [4.819, 5.551, 14.124], [1.263, 0.957, 17.528], [4.543, 4.065, 15.131]]}, "structure_after_r2SCAN": {"cell_angstrom": [10.5, 10.5, 28.0], "elements": "O Si O Si O O O O O O Si O Si O O O O Si O Si O O O Si O O Si O O O O Si Si Si O O Si O Si O O O O O O O Si Si Si O Si O Si Si O Si O O O O Si O Si Si O O O O O O Si O O Hf O O Hf Hf Hf Hf O Hf O O Hf O Hf Hf Hf Hf O Hf O O O Hf O O Hf Hf O O O O O O O O O O O Hf Hf O O O O O Hf O Hf Hf O Hf Hf O O O Hf O O O O O O O Hf O O O O O O O Li O O O O O Mg Mg Mg Li Mg Li Li O", "tags": "01110011101001001010010001100110000011100011000111010000011110111111101121121222211212222111122112211222212212121121222121121112222112111112121111111111111111", "positions_angstrom": [[3.092, 1.121, 7.717], [0.305, 5.598, 13.609], [5.46, 5.853, 9.712], [5.314, 2.303, 11.137], [2.183, 6.984, 5.926], [3.866, 6.94, 7.967], [0.447, 4.767, 9.826], [10.225, 7.302, 10.599], [1.57, 2.415, 9.397], [9.058, 6.115, 8.635], [3.242, 10.408, 11.131], [5.565, 9.463, 7.559], [1.804, 0.98, 8.683], [1.324, 6.012, 12.458], [3.583, 2.873, 5.903], [0.832, 9.074, 6.565], [8.544, 1.52, 10.227], [8.568, 6.41, 7.125], [2.225, 10.393, 9.81], [7.041, 9.083, 8.121], [3.903, 4.361, 8.2], [0.886, 9.071, 14.385], [1.005, 6.893, 8.238], [4.42, 4.039, 6.686], [9.868, 6.897, 6.236], [6.726, 6.324, 11.826], [7.246, 2.355, 13.575], [9.535, 0.22, 5.557], [8.294, 2.97, 8.186], [0.19, 2.684, 11.518], [3.995, 1.382, 11.156], [8.001, 0.454, 6.089], [0.483, 0.132, 6.291], [3.167, 1.306, 6.112], [6.786, 10.088, 5.351], [8.024, 4.979, 6.502], [2.757, 5.579, 11.758], [0.043, 3.96, 13.775], [10.355, 2.498, 13.074], [7.524, 7.674, 7.367], [7.779, 2.079, 5.911], [0.487, 0.898, 7.738], [6.992, 8.846, 9.693], [9.322, 6.309, 13.402], [7.997, 10.326, 7.618], [5.934, 3.531, 6.893], [3.774, 6.914, 6.322], [7.641, 2.725, 9.705], [1.181, 3.509, 10.526], [4.413, 9.284, 11.167], [7.532, 3.424, 6.834], [3.988, 6.176, 12.525], [3.947, 5.738, 9.073], [5.308, 9.598, 5.962], [4.627, 8.132, 5.611], [0.841, 7.464, 6.714], [4.285, 0.281, 5.545], [6.082, 2.182, 9.689], [6.423, 1.808, 12.25], [2.298, 10.19, 12.424], [0.863, 10.195, 13.219], [4.343, 5.45, 5.858], [10.481, 6.304, 9.417], [6.245, 5.063, 10.93], [7.552, 4.178, 10.45], [4.766, 4.657, 17.936], [2.436, 3.972, 11.455], [2.853, 6.071, 10.181], [10.106, 9.851, 12.255], [1.712, 0.873, 5.48], [3.639, 2.671, 15.359], [8.792, 1.946, 13.111], [3.618, 2.948, 20.231], [6.588, 1.186, 16.694], [4.71, 2.344, 16.699], [8.818, 8.194, 22.186], [1.242, 8.112, 16.156], [10.115, 2.943, 21.814], [2.204, 8.196, 20.713], [4.867, 2.944, 21.815], [6.339, 9.944, 20.423], [6.525, 8.15, 16.414], [7.482, 9.146, 12.324], [8.868, 6.443, 20.228], [9.02, 10.096, 18.043], [8.818, 1.196, 22.185], [10.115, 6.443, 21.813], [10.116, 9.943, 21.814], [7.452, 1.194, 20.71], [0.992, 5.023, 16.876], [2.779, 9.404, 16.318], [3.469, 3.085, 18.154], [7.753, 9.94, 16.469], [8.867, 9.942, 20.228], [3.569, 8.196, 22.189], [8.117, 5.519, 14.928], [9.318, 4.663, 16.273], [3.569, 4.7, 22.19], [2.203, 4.697, 20.714], [3.773, 6.41, 18.147], [8.341, 7.142, 16.21], [0.76, 4.694, 22.236], [3.569, 1.197, 22.188], [8.819, 4.695, 22.186], [1.09, 6.446, 20.425], [0.784, 6.126, 15.047], [8.869, 2.944, 20.227], [6.012, 8.193, 22.234], [7.499, 1.178, 18.556], [6.34, 2.943, 20.425], [10.286, 4.488, 18.431], [4.866, 9.943, 21.815], [3.629, 9.743, 18.1], [5.165, -0.192, 16.981], [6.011, 1.193, 22.236], [2.339, 3.219, 16.349], [1.09, 2.944, 20.426], [1.09, 9.946, 20.426], [7.453, 4.694, 20.71], [5.687, 8.82, 14.786], [2.202, 1.195, 20.714], [8.922, 6.346, 18.093], [7.939, 8.183, 18.539], [7.452, 8.194, 20.71], [6.087, 8.204, 11.338], [2.316, 4.716, 18.574], [2.688, 1.108, 18.474], [3.618, 9.945, 20.23], [4.866, 6.443, 21.814], [6.339, 6.443, 20.423], [3.619, 6.447, 20.23], [7.664, 4.83, 18.62], [6.798, 1.245, 14.659], [0.761, 8.194, 22.238], [0.279, 6.806, 17.51], [3.486, 1.296, 14.62], [8.828, 3.155, 18.011], [7.281, 3.066, 16.662], [0.158, 9.434, 17.218], [0.761, 1.193, 22.238], [2.523, 8.139, 18.647], [6.011, 4.693, 22.236], [5.062, 7.878, 17.795], [9.88, 1.456, 17.653], [9.272, 1.122, 8.619], [0.657, 1.266, 13.753], [2.63, 6.447, 16.559], [5.185, 3.904, 11.431], [7.264, 3.903, 13.952], [6.247, 6.039, 15.53], [4.154, 10.053, 15.071], [8.497, 0.341, 11.738], [9.394, 7.974, 12.137], [7.021, 9.874, 14.077], [5.718, 4.249, 16.268], [4.738, 5.629, 14.087], [1.036, 0.769, 17.069], [4.373, 3.944, 14.769]]}, "run_times": ["melt and quench of 2 cells with the learned potential PET-MAD, 64 runs (158 atoms): 2,810 to 4,881 s each on 4 vCPUs (AMD EPYC, Intel Xeon).", "r²SCAN relaxation, 128 runs (158 atoms): 86 to 916 s each on 16 vCPUs (AMD EPYC, Intel Xeon).", "HSE06 single point, 4 runs (158 atoms): 367 to 1,049 s each on 16 vCPUs (AMD EPYC, Intel Xeon)."]}